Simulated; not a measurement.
{"series": "The resistivity of foreign atoms on the Al site 2b of Al3Ti", "what_changes": "the foreign element", "about": "These values are gathered from the members' own records, and the series may have further members that aren't given here. A pair of members is compared in the methods that have both. The methods disagree on it if two put it in opposite orders, each by more than any stated margin, and it's otherwise too close to tell if one is within that margin. Signs are counted likewise. A percentage is null where the mean size is within the margin. Agreement between methods doesn't show that they're right.", "quantities": [{"quantity": "the added resistivity in the dilute limit, in µΩ·cm per at.%, as a mean over directions", "methods_and_checks": ["The cold residual resistivity of a lone relaxed defect, by plane-wave PAW DFT, with no spin–orbit coupling. This method passed its lab check on elemental metals. The main method differed from the measured residual resistivities of 67 solutes and vacancies, in 12 elemental metals, by 30% on average, where our limit for passing is 35%. The 6 vacancies were off by a factor of 1.6 on average (5 too high), and the 12 solutes in cobalt by a factor of 1.6 on average (11 too low). The worst was a magnetic solute, too low by a factor of 4.9 in r²SCAN, but within a quarter in three other functionals. The main method differed from 6 less certain values, among them Ru's only two, by a factor of 2.3 on average. We found no measurement for Rh, Ir or a compound."], "members": [{"member": "H bound to a vacancy on the Al site 2b", "r²SCAN": 11.4, "PBEsol": 11.2, "RPBE": 11.3, "LAK": 11.2}, {"member": "C bound to a vacancy on the Al site 2b", "note": "Another form lies within 0.04 eV, and may be the real one.", "r²SCAN": 13.4, "PBEsol": 13.3, "RPBE": 13.4, "LAK": 13.3}, {"member": "N bound to a vacancy on the Al site 2b", "r²SCAN": 16.1, "PBEsol": 15.9, "RPBE": 16.0, "LAK": 16.0}, {"member": "O in a hole 2.0 Å from a vacancy on the Al site 2b", "r²SCAN": 20.2, "PBEsol": 19.4, "RPBE": 19.8, "LAK": 20.3}, {"member": "F", "note": "Another form lies within 0.04 eV, and may be the real one.", "r²SCAN": 23.6, "PBEsol": 25.0, "RPBE": 24.5, "LAK": 22.8}, {"member": "Mg", "r²SCAN": 2.59, "PBEsol": 2.57, "RPBE": 2.57, "LAK": 2.56}, {"member": "Si", "r²SCAN": 2.01, "PBEsol": 2.02, "RPBE": 2.0, "LAK": 1.99}, {"member": "Cl", "r²SCAN": 17.5, "PBEsol": 17.4, "RPBE": 18.0, "LAK": 17.6}, {"member": "Co", "note": "The functionals differ widely here. A magnetic defect's scattering depends on how near each puts its spin-split levels to the Fermi level, so the first one's value is no surer than the others'.", "r²SCAN": 11.7, "PBEsol": 19.5, "RPBE": 16.8}, {"member": "Ni", "note": "It has a moment only in r²SCAN, and r²SCAN tends to overstate metals' moments.", "r²SCAN": 18.9, "PBEsol": 24.8, "RPBE": 25.1}, {"member": "Cu", "r²SCAN": 8.02, "PBEsol": 7.95, "RPBE": 7.97, "LAK": 8.15}, {"member": "Ru", "note": "In r²SCAN it lies 0.6 eV above two separate defects, Ru on the Ti site and Ti on the Al site 2b, so it's probably only metastable against parting into those.", "r²SCAN": 31.9, "PBEsol": 31.8, "RPBE": 32.5, "LAK": 31.9}, {"member": "W", "note": "In r²SCAN it lies 0.2 eV above two separate defects, W on the Ti site and Ti on the Al site 2b, so it's probably only metastable against parting into those.", "r²SCAN": 14.6, "PBEsol": 15.4, "RPBE": 15.1, "LAK": 13.6}], "agreement": {"margin": 0.1, "PBEsol against r²SCAN": {"on_each_member's_sign": {"agree": 13, "disagree": 0}, "on_each_pair's_order": {"agree": 72, "disagree": 5, "too_close_to_tell": 1}, "mean_difference": 1.1, "mean_absolute_difference_as_percent_of_the_mean_size": 9.1, "mean_absolute_difference_in_changes_between_members_as_percent_of_their_mean_size": 24.7}, "RPBE against r²SCAN": {"on_each_member's_sign": {"agree": 13, "disagree": 0}, "on_each_pair's_order": {"agree": 73, "disagree": 5}, "mean_difference": 1.01, "mean_absolute_difference_as_percent_of_the_mean_size": 7.5, "mean_absolute_difference_in_changes_between_members_as_percent_of_their_mean_size": 19.8}, "LAK against r²SCAN": {"on_each_member's_sign": {"agree": 11, "disagree": 0}, "on_each_pair's_order": {"agree": 55, "disagree": 0}, "mean_difference": -0.175, "mean_absolute_difference_as_percent_of_the_mean_size": 1.6, "mean_absolute_difference_in_changes_between_members_as_percent_of_their_mean_size": 3.7}}}]}